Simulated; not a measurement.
{"formula": "SrFeF4", "space_group": "I4/mcm", "property": "refractive index and optical absorption", "method": {"name": "r²SCAN+U by independent particles, moved to HSE06's gap, without excitons, local fields, phonons or spin–orbit coupling", "program": "dft", "known_error": "We have no test on magnets, and in our tests on 54 other crystals with direct gaps over 1.2 eV, it missed the refractive index measured below the gap by 3% on average."}, "notes": ["Those differ slightly, which adds to the error of any difference between the runs, and can by itself fail a check.", "In a magnet one shift for all transitions is crude, and those within an ion's own shell, which colour many such crystals, are missing.", "The onsets share the error of HSE06's gap. In our tests on 44 magnetic insulators of 3d metals, HSE06 missed the measured gap, mostly an edge of absorption, by 0.7 eV on average, and was usually too wide.", "The remaining notes are on the crystal's structure and ground state.", "In our tests on five chlorides and bromides, the gap in r²SCAN with a U was up to 1.5 eV too narrow. We have tested no fluoride, whose gap may be several eV too narrow.", "r²SCAN+U can choose the wrong magnetic order, or give one to a crystal that really has none."], "caution": "The crystal's structure or ground state is in some doubt; see the notes after the results.", "values": {"refractive_index_at_long_wavelengths": 1.5, "electronic_permittivity": 2.26, "refractive_index_at_589_nm": 1.51, "refractive_index_at_589_nm_by_polarisation": {"across c": 1.52, "along c": 1.5}, "birefringence_at_long_wavelengths": 0.016, "birefringence_at_589_nm": 0.018, "abbe_number": 67, "onset_of_direct_absorption_at_1_per_μm_eV": 5.32, "onset_above_band_gap_eV": 0.94, "onset_of_direct_absorption_at_10_per_μm_eV": 6.61, "direct_absorption_at_589_nm_per_μm": 0, "efficiency_of_an_ideal_solar_cell_0.5_μm_thick_by_direct_absorption_percent": 0.0}, "structure": {"cell": {"a": 5.697, "c": 10.898}, "sites": [["Sr", "4a", 0, 0, 0.25], ["Fe", "4d", 0, 0.5, 0], ["F", "16l", 0.1767, 0.6767, 0.1261]], "relaxed_in": "r²SCAN+U (U = 2.5 eV on Fe)", "starting_structure": "a calculated one from the Alexandria database"}, "ground_state": {"method": "r²SCAN+U", "program": "dft", "energy_above_hull_meV_per_atom": 58, "magnetic_order": "antiferromagnetic", "kind_of_order_is_decided_in_this_method": false}, "notes_on_the_results": {"notes": ["Every transition is moved up by 0.91 eV, which makes the least direct gap 4.41 eV, as in HSE06. The band gap in HSE06 is 4.38 eV, and without phonons nothing is absorbed between the two.", "The transition across r²SCAN+U's least direct gap is forbidden or nearly so: its Kane energy 2|p|²/m is under 0.01 eV. No transition at that point up to 3.0 eV higher has a mean Kane energy of 1 eV.", "Direct absorption that is under 1 per μm, but can still matter in a thick piece, begins at the least direct gap of 4.41 eV.", "Some polarisation reaches 1 per μm at 5.13 eV, and at 5.85 eV all of them do, a spread of 0.72 eV. By axis, it is first reached at 5.13 eV across c and 5.85 eV along c. In between, the strongest absorption falls back to 0.95 per μm, at 5.18 eV.", "Up to 11 eV, the mean ε₂, smoothed, has peaks of 0.36 at 6.7 eV, 1.6 at 9.4 eV and 2.0 at 10.1 eV.", "The remaining notes are on the crystal's structure and ground state.", "Another structure of this formula, one built by analogy with a form of BaFeF₄, in space group Cmc2_1, lies 24 meV per atom below the crystal.", "The magnetic order is undecided, since the lowest states are too close to rank with confidence."]}, "run_times": {"this_property": ["HSE06 single point with band energies (24 atoms, 18 k-points, bands at 4 k-points, spin-polarised): 48 s on 16 vCPUs (AMD EPYC).", "PBEsol+U single point, 2 runs (24 atoms, 8 k-points, spin-polarised): 9 to 11 s each on 4 vCPUs (AMD EPYC).", "PBEsol+U search for the lowest filling of the orbitals (24 atoms, 8 k-points, spin-polarised, light settings): 57 s on 4 vCPUs (AMD EPYC).", "HSE06 single point with band energies (24 atoms, 18 k-points, bands at 4 k-points, spin-polarised): 5.0 min on 16 vCPUs (AMD EPYC).", "r²SCAN+U single point with independent-particle optics, 2 runs (24 atoms, 128 k-points, spin-polarised): 60 s (1 k-point for the optics, 79 empty bands) and 28 min (115 empty bands) on 16 vCPUs (AMD EPYC).", "Together these used 9.4 vCPU-hours."]}}